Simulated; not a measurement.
{"material": "CaZn11", "space_group": "I4_1/amd (141)", "method": "Plane-wave PAW DFT in our DFT code, on a perfect, fully ordered crystal, which may really be disordered, or stable only at another pressure or temperature. The main method, r²SCAN, relaxed it at 0 K within its space group, and searched its primitive cell for a lower electronic or magnetic state. Its Fermi surface is in r²SCAN, PBEsol, LAK (the meta-GGA of Lebeda, Aschebrock and Kümmel) and HSE06, all from that structure and any moments, with no further search. Spin–orbit coupling is left out unless it's named. The interpolated bands were cut into sheets at a row of energies, for a thermal mean at 295 K, and Chambers's formula was summed over the electrons' semiclassical orbits on them, without magnetic breakdown. Except in any section on phonons, the scattering isn't calculated. Every state is assumed to have either the same mean free path λ or the same relaxation time, whose size then cancels from the weak-field Hall coefficient. In r²SCAN, PBEsol, LAK and HSE06 the sheets are the program's coarser ones, since the run with the usual ones failed. The Hall tensors for assumed scattering in r²SCAN, PBEsol, LAK and HSE06, at 295 K, and any bands' parts of them, come instead from further runs, in which our own code summed the weak-field limit of Chambers's formula over the sheets' triangles, with no orbits. Those sheets were cut at the usual accuracy, though in PBEsol and HSE06 without the program's optional refinement.", "definitions": "The Hall tensor R is that of E = (R B) × J, and is negative for electrons. Its mean is a third of its trace. The Hall density is 1/|eR|, from that mean, and counts the carriers only for a single round pocket. ρλ is the resistivity times an equal path, and its mean is that of the mean conductivity. The Hall mobility is the size of the mean R over the mean resistivity, so in an anisotropic metal it mixes directions. It's left out where the anisotropy is extreme, or puts it above the mobility for every choice of axes. The ballistic conductance is per area of the named plane. x lies along a, y in the plane of a and b, and z at right angles to both.", "tests": "Our tests, as shares of a Hall tensor's largest component (or of 0.5e-10 m³/C, if that is more), for assumed scattering: in the main method, finer meshes and sheets moved about 4,000 metals' tensors at 0 K by a median 0.3%, about one in 100 by over 10%, and the worst by 56%. Our own sum over the triangles stands in for the orbits where the usual sheets failed, where ρλ differs over tenfold between directions, or where the tensors at 0 and 295 K lie very far apart. In PBEsol, VASP with BoltzTraP2 repeated 131 cells of up to 8 atoms within a median 2.5% for equal paths and 5% for equal times, though a tenth were over about 20% off, and the worst 73%. The finer settings moved the mean transverse magnetoresistance at 100 T nm by a median 0.3% of itself and up to 20%, where it's over 0.001%. HSE06's k-mesh is twice as coarse as the others', and neither it nor the phonons' meshes were tested.", "lab_check": "Our Hall coefficients missed their lab check, which was fixed beforehand for equal paths. In 15 nonmagnetic compounds at room temperature, two of them silicides and none an aluminide, the main method's differed from the measured ones by a median 59%, with one sign wrong, and 5 of 14 elements' signs were wrong too. For equal times the compounds' differed by 57%, with no sign wrong. With the phonons' own scattering they differed by 39%, with no sign wrong, in the 14 that gave a value. Most of the measurements are of films or were read off figures, and three doubtful ones were left out. Other studies of three of our worst misses, which we looked for only afterwards, differ from those used by up to tenfold and lie nearer to ours, so these figures may overstate our errors up to twofold.", "series": ["The Ca–Zn system: Hall coefficients", "Crystals in I4_1/amd with 2+4+16 Zn and 2 X in the primitive cell: Hall coefficients"], "doubts": ["Some of these results are doubtful; see the notes after them."], "with_the_phonons'_scattering": "Its phonons weren't calculated, so its stability is unchecked too.", "Hall_coefficient_at_295_K_for_assumed_scattering_1e-10_m3_C": {"r²SCAN": {"equal_mean_free_paths": {"field along a": 2.76, "field along c": 2.1, "mean": 2.54}, "equal_relaxation_times": {"field along a": -2.64, "field along c": 0.19, "mean": -1.7}}, "PBEsol": {"equal_mean_free_paths": {"field along a": 2.7, "field along c": 1.34, "mean": 2.25}, "equal_relaxation_times": {"field along a": -1.95, "field along c": -0.107, "mean": -1.34}}, "LAK": {"equal_mean_free_paths": {"field along a": 1.74, "field along c": 2.76, "mean": 2.08}, "equal_relaxation_times": {"field along a": -3.58, "field along c": -0.034, "mean": -2.4}}, "HSE06": {"equal_mean_free_paths": {"field along a": 2.76, "field along c": 2.76, "mean": 2.76}, "equal_relaxation_times": {"field along a": -3.01, "field along c": 0.059, "mean": -1.99}}}, "its_mean_for_equal_paths": {"sign": "All 4 methods with a value have it positive, though they share that assumption.", "range_across_methods_1e-10_m3_C": 0.68, "as_percent_of_their_mean_size": 28.0, "equal_times_give_the_opposite_sign_in": ["r²SCAN", "PBEsol", "LAK", "HSE06"]}, "by_band_in_r²SCAN_for_equal_paths": {"about": "The bands near the Fermi level, upwards in energy, but for those with next to no part. Two that a screw axis sticks together on a face of the zone count as one.", "bands": [{"percent_of_the_conductivity": 1.8, "part_of_the_mean_Hall_coefficient_1e-10_m3_C": 0.649}, {"percent_of_the_conductivity": 8.5, "part_of_the_mean_Hall_coefficient_1e-10_m3_C": 5.07}, {"percent_of_the_conductivity": 46.0, "part_of_the_mean_Hall_coefficient_1e-10_m3_C": 1.4}, {"percent_of_the_conductivity": 31.9, "part_of_the_mean_Hall_coefficient_1e-10_m3_C": -2.8}, {"percent_of_the_conductivity": 11.6, "part_of_the_mean_Hall_coefficient_1e-10_m3_C": -1.72}, {"percent_of_the_conductivity": 0.1, "part_of_the_mean_Hall_coefficient_1e-10_m3_C": -0.048}, {"percent_of_the_conductivity": 0.0, "part_of_the_mean_Hall_coefficient_1e-10_m3_C": -0.018}]}, "magnetoresistance": {"about": "The rise of the resistivity in a field, in % and to no finer than 0.001, for equal paths. It depends only on the field times the path. A mean is over fields and currents along x, y and z. These values have no lab check.", "transverse_mean": {"r²SCAN": {"100 T nm": 3.3, "1000 T nm": 58.0}, "PBEsol": {"100 T nm": 3.5, "1000 T nm": 60.0}, "LAK": {"100 T nm": 3.2, "1000 T nm": 56.0}, "HSE06": {"100 T nm": 3.3, "1000 T nm": 58.0}}, "longitudinal_mean": {"r²SCAN": {"100 T nm": 1.7, "1000 T nm": 18.0}, "PBEsol": {"100 T nm": 1.7, "1000 T nm": 19.0}, "LAK": {"100 T nm": 1.6, "1000 T nm": 18.0}, "HSE06": {"100 T nm": 1.7, "1000 T nm": 18.0}}, "in_r²SCAN_at_100_T_nm": {"field along x": {"current along x": 1.7, "current along y": 2.6, "current along z": 4.7}, "field along y": {"current along x": 2.6, "current along y": 1.7, "current along z": 4.7}, "field along z": {"current along x": 2.6, "current along y": 2.6, "current along z": 1.8}}}, "Fermi_surface": {"r²SCAN": {"rho_lambda_1e-16_ohm_m2": {"along a": 21.7, "along c": 26.0, "mean": 23.0}, "mean_speed_1e5_m_s": 8.73, "ballistic_conductance_1e15_S_m2": {"(001)": 0.287, "(100)": 0.335, "(110)": 0.329, "(101)": 0.314, "(111)": 0.323}}, "PBEsol": {"rho_lambda_1e-16_ohm_m2": {"along a": 21.4, "along c": 25.4, "mean": 22.6}, "mean_speed_1e5_m_s": 8.38, "ballistic_conductance_1e15_S_m2": {"(001)": 0.294, "(100)": 0.341, "(110)": 0.334, "(101)": 0.32, "(111)": 0.329}}, "LAK": {"rho_lambda_1e-16_ohm_m2": {"along a": 22.0, "along c": 26.8, "mean": 23.4}, "mean_speed_1e5_m_s": 8.68, "ballistic_conductance_1e15_S_m2": {"(001)": 0.28, "(100)": 0.33, "(110)": 0.322, "(101)": 0.307, "(111)": 0.316}}, "HSE06": {"rho_lambda_1e-16_ohm_m2": {"along a": 21.8, "along c": 26.0, "mean": 23.1}, "mean_speed_1e5_m_s": 9.44, "ballistic_conductance_1e15_S_m2": {"(001)": 0.287, "(100)": 0.333, "(110)": 0.326, "(101)": 0.313, "(111)": 0.321}}}, "at_0_K": {"Hall_coefficient_1e-10_m3_C": {"r²SCAN": {"equal_mean_free_paths": {"field along a": 3.73, "field along c": 2.36, "mean": 3.27}, "equal_relaxation_times": {"field along a": -2.58, "field along c": 0.524, "mean": -1.54}}}, "largest_change_of_a_component_with_finer_meshes_and_sheets_in_r²SCAN": {"equal_mean_free_paths": {"1e-10_m3_C": 0.006, "percent_of_the_largest_component": 0.2}, "equal_relaxation_times": {"1e-10_m3_C": 0.002, "percent_of_the_largest_component": 0.1}}}, "copper_calculated_likewise": {"Hall_coefficient_at_295_K_1e-10_m3_C": {"with_the_phonons'_scattering": {"r²SCAN": -0.399, "PBEsol": -0.389, "RPBE": -0.477}, "equal_mean_free_paths": {"r²SCAN": -0.357, "PBEsol": -0.358, "LAK": -0.35, "HSE06": -0.375}, "equal_relaxation_times": {"r²SCAN": -0.452, "PBEsol": -0.453, "LAK": -0.444, "HSE06": -0.472}}, "transverse_magnetoresistance_at_100_T_nm_percent": {"r²SCAN": 0.027, "PBEsol": 0.027, "LAK": 0.027, "HSE06": 0.028}}, "structure_in_r²SCAN": {"conventional_cell": {"lengths_A": [10.5098, 10.5098, 6.7249], "angles_deg": [90.0, 90.0, 90.0]}, "primitive_vectors_A": [[-5.2549, 5.2549, 3.3625], [5.2549, -5.2549, 3.3625], [5.2549, 5.2549, -3.3625]], "fractional_sites": [["Ca", 0.75, 0.25, 0.5], ["Ca", 0.0, 0.0, 0.0], ["Zn", 0.5, 0.5, 0.0], ["Zn", 0.25, 0.75, 0.5], ["Zn", 0.375, 0.625, 0.75], ["Zn", 0.875, 0.625, 0.25], ["Zn", 0.375, 0.125, 0.75], ["Zn", 0.375, 0.625, 0.25], ["Zn", 0.0984, 0.4262, 0.916], ["Zn", 0.5102, 0.1824, 0.084], ["Zn", 0.1762, 0.7602, 0.8278], ["Zn", 0.9324, 0.3484, 0.1722], ["Zn", 0.2398, 0.8238, 0.1722], ["Zn", 0.6516, 0.0676, 0.8278], ["Zn", 0.8176, 0.4898, 0.916], ["Zn", 0.5738, 0.9016, 0.084], ["Zn", 0.6516, 0.8238, 0.584], ["Zn", 0.2398, 0.0676, 0.416], ["Zn", 0.5738, 0.4898, 0.6722], ["Zn", 0.8176, 0.9016, 0.3278], ["Zn", 0.5102, 0.4262, 0.3278], ["Zn", 0.0984, 0.1824, 0.6722], ["Zn", 0.9324, 0.7602, 0.584], ["Zn", 0.1762, 0.3484, 0.416]]}, "notes_on_the_results": {"doubts": ["The mean Hall coefficient's sign depends on the scattering: r²SCAN's for equal paths is the opposite of that for equal times, and so may be wrong.", "In r²SCAN its bands' parts of the mean Hall coefficient for equal paths nearly cancel, so unequal scattering could change even its sign."]}, "run_times": ["r²SCAN relaxation of the crystal, with a search for lower electronic states, in our DFT code (24 atoms): 2,098 s on 32 vCPUs (Intel Xeon).", "r²SCAN Fermi sheets at 295 K, with their orbits in a magnetic field, in our DFT code, in which at least one calculation stopped for want of memory: 521 s on 16 vCPUs (Intel Xeon).", "r²SCAN Fermi sheets at 295 K, with their orbits in a magnetic field, in our DFT code (24 atoms): 257 s on 16 vCPUs (Intel Xeon).", "r²SCAN Fermi sheets at 0 K, with their orbits in a magnetic field, in our DFT code, 2 runs (24 atoms): 88 to 512 s each on 16 vCPUs (AMD EPYC, Intel Xeon).", "PBEsol Fermi sheets at 295 K, with their orbits in a magnetic field, in our DFT code, in which at least one calculation stopped for want of memory: 433 s on 16 vCPUs (Intel Xeon).", "PBEsol Fermi sheets at 295 K, with their orbits in a magnetic field, in our DFT code (24 atoms): 79 s on 16 vCPUs (AMD EPYC).", "LAK Fermi sheets at 295 K, with their orbits in a magnetic field, in our DFT code, in which at least one calculation stopped for want of memory: 264 s on 16 vCPUs (AMD EPYC).", "LAK Fermi sheets at 295 K, with their orbits in a magnetic field, in our DFT code (24 atoms): 230 s on 16 vCPUs (Intel Xeon).", "HSE06 Fermi sheets at 295 K, with their orbits in a magnetic field, in our DFT code, in which at least one calculation stopped for want of memory: 1,732 s on 16 vCPUs (Intel Xeon).", "HSE06 Fermi sheets at 295 K, with their orbits in a magnetic field, in our DFT code (24 atoms): 250 s on 16 vCPUs (Intel Xeon).", "r²SCAN Fermi sheets at 295 K, for the sum over their triangles, in our DFT code (24 atoms): 2,267 s on 16 vCPUs (Intel Xeon).", "PBEsol Fermi sheets at 295 K, for the sum over their triangles, in our DFT code (24 atoms): 102 s on 16 vCPUs (AMD EPYC).", "LAK Fermi sheets at 295 K, for the sum over their triangles, in our DFT code, 2 runs (24 atoms): 87 to 727 s each on 16 vCPUs (AMD EPYC).", "HSE06 Fermi sheets at 295 K, for the sum over their triangles, in our DFT code (24 atoms): 452 s on 16 vCPUs (Intel Xeon)."]}